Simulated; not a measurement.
{"formula": "Ti7P2S2", "space_group": "Imm2", "property": "relaxed structure and formation energy", "method": {"name": "r²SCAN", "program": "dft", "known_error": "On compounds other than oxides and halides in our tests, it missed measured formation enthalpies by 0.06 eV per atom and volumes by 1.6% on average. Its competing phases and elements may have used any of our builds. Put on one zero, their energies agreed within 0.13 meV per atom in nine of ten, but about one magnetic run in fifty ended in another state."}, "notes": ["A learned potential took the relaxation's first steps, and DFT finished it. No distortion of lower symmetry was looked for, except any that an order of spins or orbitals brings, so the crystal may be unstable against one.", "The hull is built from a list of measured and predicted phases of these elements, in the same method. Most of those were relaxed by a learned potential and then loosely by DFT, which in a few left the potential's cell as it was.", "In our tests the cohesive energies of 22 transition metals missed by 0.4 eV per atom on average, and a compound carries its elements' errors in proportion.", "The states at the Fermi level are averaged over about 0.1 eV.", "A label such as Ti1 counts that element's sites, in the structure's order.", "Our list of phases has no other structure of this formula, so none was compared."], "caution": "Some of these results are doubtful; see the notes after them.", "values": {"formation_energy_eV_per_atom": -1.197, "energy_above_hull_meV_per_atom": 68, "cohesive_energy_eV_per_atom": 5.33, "band_gap_eV": 0.0, "states_at_fermi_level_per_eV_per_atom": 0.54, "unenhanced_sommerfeld_coefficient_mJ_per_K2_per_mol_of_atoms": 1.27, "density_g_per_cm3": 4.75, "volume_Å3_per_atom": 14.66, "magnetic_order": "ferromagnetic", "kind_of_order_is_decided_in_this_method": false, "net_moment_μB_per_formula_unit": 0.48, "dimensions_of_bonding": 3, "is_polar": true, "nearest_neighbours_Å": {"Ti–S": 2.39, "Ti–P": 2.45}, "neighbours": {"Ti1": "3 P (2 at 2.54 and 1 at 2.55 Å), 12 Ti at 2.98 to 3.43 Å and 2 S at 3.06 Å", "Ti2": "2 S at 2.48 Å, 3 P (1 at 2.49 and 2 at 2.52 Å) and 10 Ti at 2.82 to 3.43 Å", "Ti3": "3 S (2 at 2.39 and 1 at 2.51 Å), 1 P at 2.45 Å and 10 Ti at 2.82 to 3.34 Å", "Ti4": "2 P at 2.52 Å, 3 S (2 at 2.52 and 1 at 2.80 Å) and 10 Ti at 2.90 to 3.34 Å", "P1": "7 Ti (2 at 2.49, 4 at 2.52 and 1 at 2.55 Å)", "P2": "8 Ti (2 at 2.45, 4 at 2.52 and 2 at 2.54 Å)", "S": "9 Ti at 2.39 to 3.06 Å"}, "lowest_mixture_of_other_formulas": [{"formula": "Ti2P", "space_group": "Pnma", "share_of_atoms": 0.545, "formation_energy_eV_per_atom": -1.165, "structure_is_from": "OQMD"}, {"formula": "Ti2S", "space_group": "Pnnm", "share_of_atoms": 0.273, "formation_energy_eV_per_atom": -1.209, "structure_is_from": "the Materials Project"}, {"formula": "TiS", "space_group": "P-6m2", "share_of_atoms": 0.182, "formation_energy_eV_per_atom": -1.651, "structure_is_from": "the Materials Project"}], "energy_above_that_mixture_meV_per_atom": 68}, "structure": {"cell": {"a": 3.337, "b": 12.59, "c": 7.675}, "sites": [["Ti", "2a", 0, 0, 0], ["Ti", "4d", 0, 0.1161, 0.405], ["Ti", "4d", 0, 0.3199, 0.628], ["Ti", "4d", 0, 0.3561, 0.2364], ["P", "2a", 0, 0, 0.6675], ["P", "2b", 0, 0.5, 0.7502], ["S", "4d", 0, 0.2389, 0.9271]], "relaxed_in": "r²SCAN", "before_relaxation": {"source": "a calculated one from the Alexandria database", "space_group": "Imm2", "cell": {"a": 3.333, "b": 12.664, "c": 7.689}, "sites": [["Ti", "2a", 0, 0, 0], ["Ti", "4d", 0, 0.1163, 0.4052], ["Ti", "4d", 0, 0.3202, 0.628], ["Ti", "4d", 0, 0.3565, 0.2368], ["P", "2a", 0, 0, 0.6667], ["P", "2b", 0, 0.5, 0.7509], ["S", "4d", 0, 0.2391, 0.9268]]}}, "notes_on_the_results": {"notes": ["Through its 1 to 3 P and 2 to 3 S, each Ti shares a face with 0 to 1 Ti, edges with 8 to 11 Ti, and corners with 14 to 16 Ti (Ti–P/S–Ti 82 to 156°).", "The formation energy is relative to ω-Ti (lower in r²SCAN than its usual form), black P (measured enthalpies usually start from red P or else from white P, which lies higher) and orthorhombic S₈.", "The magnetic order is undecided, since the lowest states are too close to rank with confidence. DFT often gives a metal weak moments that the real one lacks, so this one's may not be real."]}, "run_times": {"relaxation_and_ground_state": ["The learned potential PET-MAD, first guess at the structure, which DFT may not use (11 atoms): 14 s on 4 vCPUs (AMD EPYC).", "r²SCAN single point, 7 runs (11 atoms): from 15 s (216 k-points, light settings) to 38 s (540 k-points) on 4 vCPUs (AMD EPYC), summing to 3.1 min.", "r²SCAN single point, 5 runs (spin-polarised): from 17 s (11 atoms, 216 k-points, light settings) to 64 s (22 atoms, 120 k-points, light settings) on 16 vCPUs (AMD EPYC), summing to 2.6 min.", "r²SCAN relaxation, 2 runs (11 atoms): 18 s (540 k-points, 4 steps) and 24 s (225 k-points, spin-polarised, 5 steps) on 16 vCPUs (AMD EPYC).", "r²SCAN single point with band energies (11 atoms, 540 k-points, bands at 249 k-points, spin-polarised): 44 s on 16 vCPUs (AMD EPYC).", "Together these used 78 vCPU-minutes."]}}